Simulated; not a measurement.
{"step": "Ru(C6H6)* → Ru* + C6H6*", "abbreviations": {"C6H6": "benzene, C6H6"}, "face": "RuAl(110)", "about": "Part of a network of reactions for the thermal atomic layer deposition of RuAl on itself. The slab was cut from the crystal at rev-vdW-DF2's lattice (a = 2.993 Å), and is 6.3 Å thick, with its lowest 50% of atoms held and Al and Ru outermost. In rev-vdW-DF2 its surface energy is 42% above that of the lowest face that was tried, (100), at chemical potentials midway between those of the film's equilibria with its two neighbouring solids. In rev-vdW-DF2's tests of this slab with Cl, CO and an adatom, a finer k-mesh than the energies' moved an energy of adsorption by up to 0.007 eV (0.4%), a wider cell (where the site was the same) by 0.01 eV (0.6%), and more held layers by 0.05 eV (2.7%), where the percentages are of those energies' mean size. The clean slab has no moment in rev-vdW-DF2, but r²SCAN+rVV10 has a magnetic state that is 1 meV an atom lower, which isn't used.", "method": "Plane-wave PAW DFT in our DFT code. rev-vdW-DF2 made the structures and vibrations, from starts that learned potentials proposed, and r²SCAN+rVV10, optB88-vdW and RPBE are single points on those structures. optB88-vdW is close kin to rev-vdW-DF2, so their agreement shows little, and RPBE has no dispersion, so it binds large fragments too weakly. A star marks what is adsorbed. Each fragment is alone in its cell on a clean face, where a film that grows is crowded and rough. Energies are electronic, with no zero-point energy unless they say so. The slab is Al32Ru32, with its lowest 32 atoms held, in a cell of 1.01 nm² by 25 Å, with a dipole correction. Its k-mesh is 2×2 shifted for structures and 3×3 for energies, which are extrapolated from a Gaussian smearing of 0.2 eV. Each energy had a search for lower electronic states. rev-vdW-DF2's also tested for a magnet, and the other methods have spin only where it found one. Wavenumbers are with the slab held still, so by the reduced mass the stretch of a bond to one of its atoms is too low, by up to about half where that atom is much the lighter. Reactants and products are each at their lowest found, and apart, from runs that aren't among those timed here. Atoms count as bonded within 1.22 times the sum of their covalent radii plus 0.1 Å, and hollows of different stacking aren't told apart.", "search": "The learned potential PET-MAD began 32 scans, and refined the lowest, which it also tried at 24 other places. Another learned potential climbed from 32 copies of the lowest tops. DFT tried 1 of the lowest paths, and a lower one may exist. Moves between sites and conformers are taken to be faster than the step. One calculator jumped between all these structures, which is the likely cause of any warning on its trajectory's energy.", "known_errors": ["Against 15 barriers of small molecules on Ru, Rh, Ir and NiAl, derived from measurements (three are those of functionals that match molecular beams, one of them RPBE), the mean absolute error was 0.41 eV (46% of the mean size) in rev-vdW-DF2, 0.50 (55%) in r²SCAN+rVV10, 0.35 (39%) in optB88-vdW and 0.16 (18%) in RPBE. On average rev-vdW-DF2 put the 7 from the gas 0.56 eV (77%) too low, the 5 splittings on the surface 0.29 eV (31%) too low and the 3 recombinations 0.28 eV (22%) too high. In rev-vdW-DF2, 29 differences between them of over 0.2 eV (0.87 on average) were 58% off, and 86% had the right sign. So rev-vdW-DF2 missed our pass mark (0.2 eV and 25%, with differences under 50% off and 85% right in sign). RPBE met it. Trends between faces are barely tested. No measured case had a halogen, a precursor or a large ligand, or was on Mo or a silicide.", "In all 26 whole reactions that were checked against tabulated enthalpies (of metal halides, carbonyls and RuO₄), all four methods put the way from the gaseous precursor to the film too far uphill, by a mean 1.6 to 1.9 eV a molecule (47% to 57% of the mean size). Their spread doesn't show this error, and how it's shared among the steps is unknown.", "A random 162 steps were searched again on PET-MAD alone, about three times as hard and from another seed. In rev-vdW-DF2 its top was over 0.1 eV lower (about 14% of a typical barrier) in 24, and that much higher in 11. Only 10 of the lower ones were converged saddles that lead to the products, and those were at most 0.5 eV lower.", "As a test of the program alone, VASP made r²SCAN+rVV10 single points on the same structures for 1099 steps of smaller fragments without spin. Its barriers differed from our DFT code's by a mean 0.004 eV (0.6% of their mean size), and by at most 0.03."], "outcome": "The top is a saddle that was converged on DFT's forces, with a negative curvature along its mode. DFT relaxations from its two sides gave the structures before and after it. Those could stop at 0.05 eV/Å, so either may be a shelf and no true minimum.", "top_above_the_reactants_eV": {"rev-vdW-DF2": 1.04, "r²SCAN+rVV10": 1.02, "optB88-vdW": 1.14, "RPBE": 1.65, "range": "0.63 eV, 52% of their mean size (0.12 eV without RPBE)"}, "reaction_energy_eV": {"rev-vdW-DF2": 0.54, "r²SCAN+rVV10": 0.46, "optB88-vdW": 0.67, "RPBE": 1.08, "range": "0.62 eV, 90% of their mean size (0.21 eV without RPBE)", "signs": "agree"}, "rates": {"about": "By transition-state theory, at kT/h over the highest in free energy of the top and the two sides, with no tunnelling, diffusion or count of equivalent paths. Where two fragments meet, a constant is per site, and is to be multiplied by both coverages. The adsorbate's atoms vibrate harmonically on a rigid slab, with imaginary modes and those under 50 cm⁻¹ raised to that, which understates the entropy of what is loosely bound.", "°C": [200, 300, 400], "forward": {"rev-vdW-DF2_zero_point_change_to_the_top_eV": -0.09, "rev-vdW-DF2_prefactor_over_the_top_at_300_°C_per_s": "4.6e+11", "log10_rate_constant_per_s": {"rev-vdW-DF2": [1.5, 3.3, 4.5], "r²SCAN+rVV10": [1.7, 3.4, 4.7], "optB88-vdW": [0.4, 2.4, 3.8], "RPBE": [-5.0, -2.1, 0.0], "range": [6.7, 5.5, 4.7], "range_without_RPBE": [1.3, 1.0, 0.9]}}, "backward": {"rev-vdW-DF2_zero_point_change_to_the_top_eV": -0.03, "rev-vdW-DF2_prefactor_over_the_top_at_300_°C_per_s": "5.8e+12", "log10_rate_constant_per_s": {"rev-vdW-DF2": [7.7, 8.6, 9.2], "r²SCAN+rVV10": [7.1, 8.1, 8.8], "optB88-vdW": [8.1, 8.9, 9.5], "RPBE": [7.0, 8.0, 8.8], "range": [1.1, 0.9, 0.7], "range_without_RPBE": [1.0, 0.8, 0.7]}}}, "in_rev-vdW-DF2": {"apart": {"Ru(C6H6)*": "Ru to 2 Al and 2 Ru", "Ru*": "Ru to 2 Al and 2 Ru", "C6H6*": "C to 1 Al and 1 Ru (×4); C to 1 Ru (×2)"}, "along_the_path": {"before": {"eV_against_the_top_on_the_structures_mesh": -0.79, "parting_Ru1–C4_Å": 2.07, "bonded": "Ru to 2 Al and 2 Ru; C to 1 Ru (×4); C to 1 Al; C to 1 Al and 1 Ru"}, "top": {"eV_against_the_top_on_the_structures_mesh": 0.0, "parting_Ru1–C4_Å": 2.87, "bonded": "Ru to 2 Al and 2 Ru; C to 1 Ru (×4); C to 1 Al; C to 1 Al and 1 Ru"}, "after": {"eV_against_the_top_on_the_structures_mesh": -0.33, "parting_Ru1–C4_Å": 3.46, "bonded": "Ru to 2 Al and 2 Ru; C to 1 Al and 1 Ru (×4); C to 1 Ru (×2)"}}, "at_the_top": {"bonds_to_the_slab_Å": {"Ru1–Ru(s)": [2.33, 2.35], "Ru1–Al(s)": [2.56, 2.6], "C2–Ru(s)": [2.37], "C4–Al(s)": [2.53], "C6–Ru(s)": [2.25], "C8–Ru(s)": [2.27], "C10–Ru(s)": [2.37], "C10–Al(s)": [2.46], "C12–Ru(s)": [2.14]}, "own_bonds_Å": {"C2–C4": 1.45, "C4–C6": 1.43, "C6–C8": 1.43, "C8–C10": 1.48, "C2–C12": 1.43, "C10–C12": 1.43}, "bader_charge_e": -1.39, "bader_charges_e": {"Ru1": -0.76, "C2": -0.13, "C4": -0.17, "C6": -0.09, "C8": -0.14, "C10": -0.24, "C12": -0.09}, "work_function_eV": {"clean": 4.91, "with_it": 4.03}, "d_band_centre_of_the_bonded_atoms_when_clean_eV": -0.83, "largest_move_of_a_slab_atom_Å": 0.3, "wavenumbers_cm-1": "143i 80 116 125 146 182 190 271 297 371 479 532 556 597 713 785 790 835 861 869 886 912 979 984 1096 1101 1120 1285 1316 1369 1381 1398 1430 2821 2998 3051 3051 3080 3092", "structure_Å": "Ru1 0.00 0.00 1.48; C2 -3.17 0.78 2.30; H3 -2.94 -0.25 2.56; C4 -2.09 1.74 2.40; H5 -1.13 1.41 2.86; C6 -2.33 3.15 2.40; H7 -1.58 3.81 2.84; C8 -3.66 3.60 2.17; H9 -3.93 4.60 2.54; C10 -4.75 2.61 2.11; H11 -5.76 2.99 2.30; C12 -4.53 1.23 2.40; H13 -5.30 0.58 2.81; Al(s) -1.71 1.16 -0.03; Al(s) 1.77 -1.28 0.08; Ru(s) -0.95 -1.50 -0.06; Ru(s) 1.06 1.37 -0.07; Ru(s) -4.31 1.19 0.27; Ru(s) -2.54 3.58 0.20; Al(s) -5.17 3.65 -0.08"}}, "run_times": ["a search for a fragment's poses with the learned potential PET-MAD (77 atoms): 338 s on 16 vCPUs (Intel Xeon).", "a search for a step's saddles with the learned potential PET-MAD (77 atoms): 1,615 s on 16 vCPUs (AMD EPYC).", "rev-vdW-DF2 search for a saddle and its ends in our DFT code, with the learned potential PET-MAD choosing the steps (77 atoms): 378 s on 16 vCPUs (Intel Xeon).", "rev-vdW-DF2 relaxation of a slab in our DFT code (64 atoms): 22 s on 16 vCPUs (AMD EPYC).", "rev-vdW-DF2 single point on a slab in our DFT code, with a search for lower electronic states, 3 runs (64 to 77 atoms): 15 to 615 s each on 16 vCPUs (AMD EPYC, Intel Xeon).", "r²SCAN+rVV10 single point on a slab in our DFT code, with a search for lower electronic states, 2 runs (64 to 77 atoms): 97 to 202 s each on 16 vCPUs (AMD EPYC, Intel Xeon).", "optB88-vdW single point on a slab in our DFT code, with a search for lower electronic states, 2 runs (64 to 77 atoms): 29 to 47 s each on 16 vCPUs (AMD EPYC, Intel Xeon).", "RPBE single point on a slab in our DFT code, with a search for lower electronic states, 2 runs (64 to 77 atoms): 24 to 29 s each on 16 vCPUs (AMD EPYC).", "searches for saddles and their ends with a learned potential, and not DFT (77 atoms): 22 s on one shared H100.", "rev-vdW-DF2 force constants of an adsorbate by finite differences in our DFT code, 3 runs (77 atoms): 371 to 686 s each on 16 vCPUs (Intel Xeon)."]}